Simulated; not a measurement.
{"formula": "C16H12Cl2CoN8", "space_group": "P-1", "property": "band gap and magnetic moments under pressure", "method": {"name": "r²SCAN+rVV10, from cells of slightly less and more volume with the shape and atoms relaxed, at 0 K", "program": "dft", "known_error": "In our tests of r²SCAN on nine mostly stiff crystals without moments, the gap's dE/d ln V was on average 1.0 eV from the measured one and its dE/dP 7 meV per GPa, though a soft crystal's error per GPa can be many times that, and those tests say nothing of a magnet's slopes."}, "notes": ["Its molecules, chains or layers are only weakly bound to one another, so the modulus, and any slope per GPa, is rough.", "The remaining notes are on the crystal's structure and ground state.", "Without a U, the gap in r²SCAN+rVV10 of a compound with moments on an open d shell can be several times too narrow.", "r²SCAN+rVV10 can choose the wrong magnetic order, or give one to a crystal that really has none."], "caution": "Some of these results are doubtful; see the notes after them.", "values": {"gap_slope_with_pressure_meV_per_GPa": -23.9, "gap_slope_with_log_volume_eV": 0.44, "least_direct_gap_slope_with_log_volume_eV": 0.3, "log_moment_slope_with_log_volume": 0.0, "hydrostatic_bulk_modulus_GPa": 18.3}, "structure": {"cell": {"a": 7.186, "b": 7.44, "c": 8.732, "alpha": 104.83, "beta": 94.56, "gamma": 105.59}, "sites": [["Co", "1a", 0, 0, 0], ["C", "2i", 0.1248, 0.1535, 0.3634], ["C", "2i", 0.2202, 0.6813, 0.9176], ["C", "2i", 0.2361, 0.3801, 0.9247], ["C", "2i", 0.2456, 0.2225, 0.5104], ["C", "2i", 0.3829, 0.132, 0.2291], ["C", "2i", 0.4271, 0.6723, 0.3229], ["C", "2i", 0.4461, 0.2482, 0.5158], ["C", "2i", 0.4854, 0.7992, 0.629], ["N", "2i", 0.1569, 0.8095, 0.913], ["N", "2i", 0.1855, 0.2169, 0.9242], ["N", "2i", 0.1915, 0.1092, 0.2242], ["N", "2i", 0.3132, 0.5561, 0.9205], ["H", "2i", -0.0314, 0.132, 0.3548], ["H", "2i", 0.1837, 0.2539, 0.6196], ["H", "2i", 0.3316, 0.7825, 0.6329], ["H", "2i", 0.4312, 0.0943, 0.1139], ["H", "2i", 0.4227, 0.5216, 0.268], ["H", "2i", 0.4844, 0.757, 0.2427], ["Cl", "2i", 0.1786, 0.6721, 0.3265]], "relaxed_in": "r²SCAN+rVV10", "starting_structure": "a measured one from the Crystallography Open Database"}, "ground_state": {"method": "r²SCAN+rVV10", "program": "dft", "energy_above_hull_meV_per_atom": 307, "band_gap_eV": 1.34, "magnetic_order": "ferromagnetic", "kind_of_order_is_decided_in_this_method": false}, "notes_on_the_results": {"notes": ["With 2% less and more volume (steps of 0.02 in ln V), and the shape and atoms relaxed, in the same magnetic order, the pressure changes by +0.40 and −0.34 GPa, which is a bulk modulus of 18.3 GPa. Each 1% of volume changes a by 0.44%, b by 0.19% and c by 0.39%, and the angles too.", "The r²SCAN+rVV10 gap changes by −8 meV when squeezed and by +9 meV when stretched, so dE/d ln V is 0.44 eV and dE/dP is −23.9 meV per GPa.", "The least direct gap changes by −5 meV when squeezed and by +7 meV when stretched, so its dE/d ln V is 0.30 eV and its dE/dP is −16.3 meV per GPa.", "The integral of the spin density's size, which is 0.08 μB per atom, changes by 0.00% when squeezed and by −0.02% when stretched, so d ln m/d ln V is 0.00. The net moment doesn't change.", "A slope of under 1 eV in the volume is within the method's error, so even its sign is unsure.", "The remaining notes are on the crystal's structure and ground state.", "Its volume ends 6% smaller than in the measured structure from which it began. The calculation leaves out thermal and zero-point expansion.", "The magnetic order is undecided, since the lowest states are too close to rank with confidence. The spins lie 7.2 Å or more apart and hardly couple, so they would be paramagnetic at all but the lowest temperatures.", "With one of its ions in another spin state, the crystal lies lower than in the state to which the values belong."]}, "run_times": {"this_property": ["r²SCAN+rVV10 relaxation in a fixed cell, 11 runs (39 atoms, 100 k-points, spin-polarised): from 48 s (1 step) to 3.0 min (10 steps) on 16 vCPUs (AMD EPYC), summing to 24 min.", "r²SCAN+rVV10 single point with band energies, 3 runs (39 atoms, 100 k-points, bands at 54 k-points, spin-polarised): 56 to 67 s each on 16 vCPUs (AMD EPYC), summing to 3.0 min.", "Together these used 7.3 vCPU-hours."]}}